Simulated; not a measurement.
{"formula": "Ta4C2N", "space_group": "R-3m", "property": "plasma frequency and Fermi velocity", "method": {"name": "r²SCAN", "program": "The DFT code and BoltzTraP2 26.3.1", "known_error": "In our tests on 28 metals, its plasma frequencies missed the measured ones by 13% in the median and were mostly too high, most of all in the magnets Fe and FeSn, at 1.7 and 2.6 times the measured."}, "notes": ["BoltzTraP2 interpolated the bands from 625 irreducible k-points. The sums over the Fermi surface are at 300 K, without spin–orbit coupling. The plasma frequency is Drude's, unscreened. All electrons are taken to have one mean free path λ, which isn't calculated. Correlations that make electrons heavier are left out."], "values": {"plasma_frequency_eV": 4.85, "rms_fermi_velocity_1e5_m_per_s": 6.21, "resistivity_times_mean_free_path_1e-16_ohm_m2": 13.6, "lowest_plasma_frequency_eV": 3.16, "highest_plasma_frequency_eV": 5.51, "resistivity_times_mean_free_path_along_best_axis_1e-16_ohm_m2": 10.7, "resistivity_times_mean_free_path_along_worst_axis_1e-16_ohm_m2": 30.2}, "structure": {"cell": {"a": 3.136, "c": 30.107}, "sites": [["Ta", "6c", 0, 0, 0.125], ["Ta", "6c", 0, 0, 0.2878], ["C", "6c", 0, 0, 0.4193], ["N", "3a", 0, 0, 0]], "relaxed_in": "r²SCAN", "starting_structure": "a calculated one from the Alexandria database"}, "ground_state": {"method": "r²SCAN", "program": "dft", "energy_above_hull_meV_per_atom": 79, "magnetic_order": "none"}, "notes_on_the_results": {"notes": ["The plasma frequency is 5.51 eV in the ab plane and 3.16 along c, with a root mean square of 4.85. On their own k-mesh, these sums have 0.29 states per eV and atom at the Fermi level.", "The resistivity times λ is 10.7 × 10⁻¹⁶ Ω m² in the ab plane and 30.2 along c, with a harmonic mean of 13.6."]}, "run_times": {"this_property": ["r²SCAN single point with band energies, 2 runs (7 atoms, 675 k-points): 9 s (bands at 111 k-points) and 12 s (bands at 264 k-points) on 4 vCPUs (AMD EPYC).", "r²SCAN single point with band energies, 3 runs (7 atoms, 675 k-points): from 7 s (bands at 320 k-points) to 11 s (bands at 625 k-points) on 16 vCPUs (AMD EPYC), summing to 26 s.", "BoltzTraP2, band interpolation and Boltzmann transport, 3 runs (7 atoms, 4 bands): from 9 s (264 irreducible k-points) to 11 s (625 irreducible k-points) on 4 vCPUs (AMD EPYC), summing to 30 s.", "Together these used 10 vCPU-minutes."]}}